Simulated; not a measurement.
{"formula": "Ag2CdSiS4", "space_group": "I-42m", "property": "infrared spectrum", "method": {"name": "r²SCAN, from the harmonic vibrations at Γ and the Born charges", "program": "dft", "known_error": "In our tests of r²SCAN on 200 measured infrared and Raman lines of 41 crystals, half of the frequencies were within 1.6% and nine in ten within 7%, soft ones worst, but no intensity was compared with a measurement."}, "notes": ["By symmetry, the optical modes are 2A1 + 2B1, seen in Raman spectra alone; 4B2 + 6E, seen in both Raman and infrared spectra; and A2, seen in neither.", "Only a few kinds of bond are examined in naming a mode's motion, so it may also stretch others.", "The lines are at their harmonic, transverse frequencies. Stability away from Γ wasn't calculated. Intensities are areas, averaged over directions and for a mole of the formula as it's written. A relative one has the largest as 100, and is null where symmetry forbids the line. Brackets give the direction of the field that is absorbed. Only the main shares of the kinetic energy are given.", "The remaining notes are on the crystal's structure and ground state.", "r²SCAN puts Cu's and Ag's filled d levels too high, so such a compound's gap is typically 0.6 to 1.1 eV too narrow, and can close."], "caution": "The crystal's structure or ground state is in some doubt; see the notes after the results.", "values": {"infrared_active_lines": 10, "strongest_line_cm-1": 474, "its_intensity_km_per_mol": 1307, "total_intensity_km_per_mol": 2576, "highest_polar_longitudinal_frequency_cm-1": 532, "lines": [{"frequency_cm-1": 36, "symmetry": "E (⊥ c)", "relative_intensity": 0, "raman_active": true, "kinetic_energy": "Ag 47%, Cd 40%"}, {"frequency_cm-1": 53, "symmetry": "B1", "relative_intensity": null, "raman_active": true, "kinetic_energy": "Ag 91%"}, {"frequency_cm-1": 63, "symmetry": "E (⊥ c)", "relative_intensity": 0, "raman_active": true, "kinetic_energy": "Ag 87%"}, {"frequency_cm-1": 81, "symmetry": "B2 (∥ c)", "relative_intensity": 0, "raman_active": true, "kinetic_energy": "Cd 70%, Ag 18%"}, {"frequency_cm-1": 154, "symmetry": "E (⊥ c)", "relative_intensity": 27, "raman_active": true, "kinetic_energy": "S 53%, Cd 20%, Ag 15%", "motion": "shifts SiS₄ groups"}, {"frequency_cm-1": 155, "symmetry": "B2 (∥ c)", "relative_intensity": 7, "raman_active": true, "kinetic_energy": "S 45%, Ag 37%, Si 17%", "motion": "shifts SiS₄ groups"}, {"frequency_cm-1": 229, "symmetry": "A2", "relative_intensity": null, "raman_active": false, "kinetic_energy": "S 100%", "motion": "turns SiS₄ groups"}, {"frequency_cm-1": 238, "symmetry": "E (⊥ c)", "relative_intensity": 2, "raman_active": true, "kinetic_energy": "S 81%", "motion": "turns SiS₄ groups"}, {"frequency_cm-1": 262, "symmetry": "E (⊥ c)", "relative_intensity": 12, "raman_active": true, "kinetic_energy": "S 84%", "motion": "bends SiS₄ groups"}, {"frequency_cm-1": 277, "symmetry": "B1", "relative_intensity": null, "raman_active": true, "kinetic_energy": "S 91%", "motion": "bends SiS₄ groups"}, {"frequency_cm-1": 281, "symmetry": "A1", "relative_intensity": null, "raman_active": true, "kinetic_energy": "S 100%", "motion": "bends SiS₄ groups"}, {"frequency_cm-1": 294, "symmetry": "B2 (∥ c)", "relative_intensity": 4, "raman_active": true, "kinetic_energy": "S 87%", "motion": "bends SiS₄ groups"}, {"frequency_cm-1": 388, "symmetry": "A1", "relative_intensity": null, "raman_active": true, "kinetic_energy": "S 100%", "motion": "stretches Si–S symmetrically"}, {"frequency_cm-1": 474, "symmetry": "E (⊥ c)", "relative_intensity": 100, "raman_active": true, "kinetic_energy": "Si 62%, S 38%", "motion": "stretches Si–S antisymmetrically"}, {"frequency_cm-1": 505, "symmetry": "B2 (∥ c)", "relative_intensity": 45, "raman_active": true, "kinetic_energy": "Si 65%, S 35%", "motion": "stretches Si–S antisymmetrically"}]}, "structure": {"cell": {"a": 5.548, "c": 11.576}, "sites": [["Ag", "4d", 0, 0.5, 0.25], ["Cd", "2a", 0, 0, 0], ["Si", "2b", 0, 0, 0.5], ["S", "8i", 0.2173, 0.2173, 0.3884]], "relaxed_in": "r²SCAN", "starting_structure": "a calculated one, made by putting other elements into a structure from the Materials Project or the Crystallography Open Database and relaxing it with the learned potential PET-OMat"}, "ground_state": {"method": "r²SCAN", "program": "dft", "energy_above_hull_meV_per_atom": 14, "magnetic_order": "none"}, "notes_on_the_results": {"notes": ["The Born charges, as means over directions and each element's atoms, are 1.06 for Ag, 2.32 for Cd, 2.97 for Si and −1.85 for S. A line's dipole needn't follow from the mean Born charges, since their principal values run from 1.62 to 2.67 for Cd and from −2.89 to −1.20 for S.", "The remaining notes are on the crystal's structure and ground state.", "The crystal lies 14 meV per atom above another structure of this formula, one built by analogy with a form of Li₂CdSiS₄, in space group Pmn2_1."]}, "run_times": {"this_property": ["r²SCAN DFPT Γ-point phonons, permittivity and Born charges with their ground state (8 atoms, 75 k-points, further k-points of its own for the field's response): 87 s on 4 vCPUs (Intel Xeon Platinum 8488C)."]}}